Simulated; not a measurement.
{"formula": "Pt5AuSi", "space_group": "P4/mmm", "property": "Bader charges", "method": {"name": "r²SCAN, with Bader's analysis of the density", "program": "our DFT code", "known_error": "In our tests on over 100 crystals, our DFT code's and VASP's mean charges of an element differed by 0.01 e in the median, and by about 0.3 e at most, in perchlorates, where our DFT code's match a calculation with all the electrons."}, "notes": ["Sites are numbered by element in the order of the structure's list, and are given only where an element's atoms differ by 0.05 e or more.", "A Bader charge is not an oxidation state: in a salt it's usually smaller, and in an alloy it also counts how the atoms share the space.", "Our own script averages the atoms' charges, and gives any maximum of the density on a bond between two like atoms of a non-metal or metalloid to those atoms.", "Electrons between the atoms, as in an electride, count as an atom's unless the density has a maximum there.", "The values leave out spin–orbit coupling."], "structure": {"cell": {"a": 3.921, "c": 7.146}, "sites": [["Pt", "1a", 0, 0, 0], ["Pt", "4i", 0, 0.5, 0.2976], ["Au", "1c", 0.5, 0.5, 0], ["Si", "1b", 0, 0, 0.5]], "relaxed_in": "r²SCAN", "starting_structure": "a calculated one from the Alexandria database"}, "values": {"mean_charges_e": {"Pt": -0.37, "Au": 0.05, "Si": 1.79}, "charges_of_unlike_sites_e": {"Pt1": -0.12, "Pt2": -0.43}, "mean_basin_volumes_Å3": {"Pt": 17.4, "Au": 16.1, "Si": 6.8}}, "ground_state": {"method": "r²SCAN", "program": "our DFT code", "energy_above_hull_meV_per_atom": 41, "magnetic_order": "none"}, "run_times": {"this_property": ["Our DFT code, r²SCAN single point with Bader charges (7 atoms, 810 k-points): 36 s on 4 vCPUs (AMD EPYC)."]}}